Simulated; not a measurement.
{"title": "Li dissolved in TiN", "series": ["Guests in TiN, between the sites", "Guests in TiN, on the Ti site", "Li in conducting nitrides, between the sites", "Li in conducting nitrides, on a metal's site"], "method": "Plane-wave PAW DFT in our DFT code, in a neutral periodic cell of the ideal crystal, of fixed size, at 0 K, with no zero-point energy or spin–orbit coupling. The learned potential PET-OMat-S 1.0 proposed starting structures, and gives none of the values. r²SCAN relaxed them with quicker settings: a 2×2×2 k-mesh, a smearing of 0.2 eV, coarser grids, larger cores for a host's late metals, and plane waves that fade out around 390 eV. r²SCAN's energies are single points at those structures, on a 6×6×6 mesh (interpolated from a coarser one) with that cutoff at 510 eV and a search for lower electronic and magnetic states, and are extrapolated from a smearing of 0.1 eV to none. PBEsol, RPBE and optB86b-vdW gave single points on the coarse mesh, with spin only where r²SCAN has moments and with those structures stretched to each one's own lattice, and take r²SCAN's correction for the mesh.", "definitions": "A solution energy is that of putting one guest atom in the crystal, and is positive where that costs energy. The guest comes from body-centred cubic Li. A removed host atom goes to a reservoir at either of two limits. Each is where the host meets that pure element (hexagonal close-packed Ti; N₂ gas) or, if that comes first, where the other element's vacancies cost nothing. Each method has its own limits, which are named as in r²SCAN. These are outer bounds, which ignore antisites, the host's other compounds and any that the guest would form. A relaxation volume is by how much the defect would swell a free crystal, from the cell's pressure. The strain energy is roughly what that swelling would take off the solution energy, and hasn't been taken off. A route's highest saddle includes the making of any vacancy, and so is its activation energy in equilibrium, along its easiest direction. Routes and sites that aren't listed aren't compared, and may be lower.", "known_errors": "These solution energies haven't been checked against measurements. Interstitials' barriers in compounds haven't been checked against measurements. In compounds, activation energies were on average 51% off the measured ones, and 9 of 10 were too high. That misses our mark for the values. In tests, a final mesh 1.6 times as dense moved 9 solution energies by 0.03 eV on average (0.9% of their size, and 0.06 eV at most). Cells of twice the size moved 15 solution energies by 0.05 eV on average (1.4% of their size, and 0.19 eV at most). VASP in our DFT code's place moved 9 solution energies by 0.01 eV on average (0.3% of their size, and 0.03 eV at most).", "host": {"name": "TiN", "structure": "rock salt", "space_group": "Fm-3m (225)", "r²SCAN lattice constants, Å": [4.232, 4.232, 4.232], "r²SCAN bulk modulus, GPa": 296, "supercell": "128 sites, at least 11.97 Å from their images", "formation energy, eV per atom": {"r²SCAN": -1.95, "PBEsol": -1.93, "RPBE": -1.52, "optB86b-vdW": -1.94}, "r²SCAN mean Bader charges, e": {"Ti": 1.83, "N": -1.83}, "r²SCAN chemical potentials, in eV from the pure elements'": {"Ti-rich (where N vacancies cost nothing)": {"Ti": -0.89, "N": -3.01}, "N-rich (where Ti vacancies cost nothing)": {"Ti": -3.11, "N": -0.8}}}, "sites": {"on the Ti site": {"solution energy, eV": {"against pure Ti": {"r²SCAN": 1.22, "PBEsol": 1.6, "RPBE": 1.11, "optB86b-vdW": 1.45}, "Ti-rich (where N vacancies cost nothing)": {"r²SCAN": 0.33, "PBEsol": 0.51, "RPBE": 0.12, "optB86b-vdW": 0.5}, "N-rich (where Ti vacancies cost nothing)": {"r²SCAN": -1.89, "PBEsol": -2.02, "RPBE": -1.64, "optB86b-vdW": -2.01}}, "agreement": "r²SCAN, PBEsol, RPBE and optB86b-vdW put its value against pure Ti from 1.11 to 1.60 eV, a spread of 40% of r²SCAN's value.", "in r²SCAN": {"guest's nearest atoms' distances, Å": {"N": [2.15, 2.15, 2.15, 2.15, 2.15, 2.15]}, "guest's Bader charge, e": 0.88, "guest's Bader volume, Å³": 2.7, "guest's moment, μB": 0.0, "relaxation volume, Å³": -2.1, "those distances in the perfect crystal, Å": {"N": [2.12, 2.12, 2.12, 2.12, 2.12, 2.12]}, "guest's distance from the site, Å": 0.0, "largest move of a host atom, Å": 0.04, "strain energy of the fixed cell, eV": 0.0, "atoms around the guest (x y z from it, Å)": "N 2.15 0.00 0.00; N 0.00 -2.15 0.00; N 0.00 0.00 -2.15; N 0.00 2.15 0.00; N 0.00 0.00 2.15; N -2.15 0.00 0.00; Ti 2.09 2.09 0.00; Ti 2.08 0.00 2.09; Ti 0.00 -2.09 -2.09; Ti -2.09 0.00 -2.09; Ti 0.00 2.09 2.09; Ti 2.09 0.00 -2.09; Ti -2.09 -2.09 0.00; Ti 0.00 2.09 -2.09; Ti 2.09 -2.09 0.00; Ti 0.00 -2.09 2.09; Ti -2.09 2.09 0.00; Ti -2.09 0.00 2.09"}}, "added, as an interstitial": {"solution energy, eV": {"r²SCAN": 4.13, "PBEsol": 4.1, "RPBE": 4.02, "optB86b-vdW": 4.01}, "agreement": "r²SCAN, PBEsol, RPBE and optB86b-vdW put it from 4.01 to 4.13 eV, a spread of 3% of r²SCAN's value.", "in r²SCAN": {"form": "The guest lies off the sites, 1.83 Å from the nearest.", "guest's nearest atoms' distances, Å": {"N": [1.82, 1.82, 1.82, 1.82], "Ti": [2.09, 2.09, 2.09, 2.09]}, "guest's Bader charge, e": 0.79, "guest's Bader volume, Å³": 1.9, "guest's moment, μB": 0.0, "relaxation volume, Å³": 8.1, "atoms around the guest (x y z from it, Å)": "N -1.05 -1.05 -1.05; N 1.05 1.05 -1.05; N 1.05 -1.05 1.05; N -1.05 1.05 1.05; Ti -1.21 1.21 -1.20; Ti 1.21 -1.21 -1.20; Ti -1.20 -1.21 1.21; Ti 1.21 1.21 1.21", "strain energy of the fixed cell, eV": 0.05}}}, "compared": {"Ti-rich (where N vacancies cost nothing)": {"lowest of these sites": {"r²SCAN": "Ti site", "PBEsol": "Ti site", "RPBE": "Ti site", "optB86b-vdW": "Ti site"}, "each route's highest saddle over the guest on its lowest site, eV": {"as an interstitial": {"r²SCAN": 5.44, "PBEsol": 5.25, "RPBE": 5.39, "optB86b-vdW": 5.13}, "by Ti vacancies": {"r²SCAN": 5.59, "PBEsol": 6.04, "RPBE": 4.86, "optB86b-vdW": 5.91}}, "lowest of these routes": {"r²SCAN": "as an interstitial", "PBEsol": "as an interstitial", "RPBE": "by Ti vacancies", "optB86b-vdW": "as an interstitial"}}, "N-rich (where Ti vacancies cost nothing)": {"lowest of these sites": {"r²SCAN": "Ti site", "PBEsol": "Ti site", "RPBE": "Ti site", "optB86b-vdW": "Ti site"}, "each route's highest saddle over the guest on its lowest site, eV": {"as an interstitial": {"r²SCAN": 7.65, "PBEsol": 7.79, "RPBE": 7.16, "optB86b-vdW": 7.65}, "by Ti vacancies": {"r²SCAN": 3.38, "PBEsol": 3.5, "RPBE": 3.09, "optB86b-vdW": 3.4}}, "lowest of these routes": {"r²SCAN": "by Ti vacancies", "PBEsol": "by Ti vacancies", "RPBE": "by Ti vacancies", "optB86b-vdW": "by Ti vacancies"}}}, "run_times": ["r²SCAN relaxation of the perfect supercell, in our DFT code (128 atoms): 56 s on 16 vCPUs (AMD EPYC).", "r²SCAN single points at the full cutoff, on the fine mesh with a search for lower electronic states, and on the coarse mesh, in our DFT code, 4 runs (128 to 129 atoms): 344 to 919 s each on 32 vCPUs (AMD EPYC, AMD EPYC 9755, Intel Xeon).", "single points in PBEsol, RPBE, optB86b-vdW, in our DFT code, 3 runs (128 to 129 atoms): 128 to 524 s each on 8 vCPUs (AMD EPYC, Intel Xeon).", "relaxations of a reference crystal or molecule in each functional, in our DFT code, 8 runs (2 atoms): 4 to 13 s each on 8 vCPUs (AMD EPYC).", "a search for single sites' forms with the learned potential PET-OMat-S 1.0, which only proposes structures (128 atoms): 51 s on 4 vCPUs (AMD EPYC).", "r²SCAN relaxations of one site, in our DFT code (128 atoms): 66 s on 8 vCPUs (AMD EPYC).", "a search for forms and paths with the learned potential PET-OMat-S 1.0, which only proposes structures (129 atoms): 349 s on 8 vCPUs (AMD EPYC).", "a stretch of the search for the lowest path, which is many r²SCAN relaxations and elastic bands, in our DFT code (129 atoms): 995 s on 16 vCPUs (Intel Xeon)."]}